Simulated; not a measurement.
{"formula": "RhAu2Zn2", "space_group": "Cmmm", "property": "Mössbauer parameters", "of": {"nucleus": "197Au"}, "method": {"name": "r²SCAN", "program": "dft", "known_error": "Those of linear gold(I) were 11 to 38% too small, and those of square-planar gold(III) up to 1.9 mm/s off, most of all where the measured one is near zero."}, "notes": ["Spin–orbit coupling is left out, which can move the gradients at and beside Au. In our tests it moved some heavy elements' by next to nothing, and Bi's in Bi₂Se₃ by over half.", "Where the asymmetry is near 1, the signs and Vzz's axis say little."], "structure": {"cell": {"a": 3.052, "b": 16.663, "c": 3.05}, "sites": [["Rh", "2a", 0, 0, 0], ["Au", "4i", 0, 0.1798, 0], ["Zn", "4j", 0, 0.4151, 0.5]], "relaxed_in": "r²SCAN", "starting_structure": "a calculated one from the Alexandria database"}, "values": {"sites": {"Au": {"isomer_shift_mm_per_s": null, "quadrupole_splitting_mm_per_s": 1.82, "Vzz_1e21_V_per_m2": 15.0, "asymmetry": 0.94, "Vzz_axis": "along c"}}}, "ground_state": {"method": "r²SCAN", "program": "dft", "energy_above_hull_meV_per_atom": 26, "magnetic_order": "none"}, "notes_on_the_results": {"notes": ["The parameters are for atoms at rest. Velocities are for the γ ray of 77.3 keV. The splitting has the sign of eQVzz, for the ground level's tabulated quadrupole moment Q of +547 mb (Stone, IAEA, INDC(NDS)-0833, 2021).", "At Au the isomer shift comes out as +1.43 mm/s.", "By Löwdin's projections in the DFT code, Au's d orbitals hold 9.78 electrons, and dxy + dx²−y² − (dxz + dyz)/2 − dz² is −0.01, with z along the axis of Vzz. These counts move charge from anions to cations, so they compare only between sites with like neighbours, and to about 0.03 electron. A positive imbalance makes Vzz more positive, but uneven p orbitals, which aren't counted, often outweigh it.", "The isomer shift is against a source in Pt, from the density at the nucleus by a straight line that is fitted to the measured shifts of 12 sites. It misses those by nearly a fifth of their range, so the shift isn't given as a value."]}, "run_times": {"this_property": ["r²SCAN single point with electric field gradients (5 atoms, 5,040 k-points): 93 s on 4 vCPUs (Intel Xeon).", "r²SCAN single point with electric field gradients on a coarser k-mesh as a check (5 atoms, 2,520 k-points): 85 s on 4 vCPUs (Intel Xeon).", "r²SCAN single point (5 atoms, 1,152 k-points): 26 s on 4 vCPUs (AMD EPYC).", "Together these used 14 vCPU-minutes."]}}